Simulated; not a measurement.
{"formula": "CaCuSF", "space_group": "P4/nmm", "property": "point defect", "of": {"defect": "F on S's site"}, "method": {"name": "r²SCAN supercell at one k-point, searched from several starting structures in PBEsol, corrected for its size, and set against HSE06's band edges", "program": "VASP 6.6.1, with our DFT code for the band edges and the permittivity, and pydefect 0.10.1 for the correction"}, "notes": ["Charges from +1 to −1 were calculated, in a supercell of 64 atoms whose images lie 10.7 Å apart. There, at one mean-value k-point, away from Γ, VASP relaxed 13 defect structures with PBEsol, and then, with r²SCAN, the best at each charge that the defect held. A relaxation stops, often at its first step in the second functional, once it is predicted to gain under 4 meV more in the first or 8 meV in the second, and that gain is counted. One that runs out of steps may have up to 50 meV left. The size correction (after Kumagai and Oba) uses a static permittivity of 12.2 to 14.8 by axis.", "F₂ is taken as no richer than at 1000 K and 1 bar, and all else is at 0 K.", "The remaining notes are on the crystal's structure and ground state.", "r²SCAN puts Cu's and Ag's filled d levels too high, so such a compound's gap is typically 0.6 to 1.1 eV too narrow, and can close."], "caution": "Some of these results are doubtful; see the notes after them.", "values": {"host_band_gap_eV": 2.9, "stable_charges": [1, -1], "further_charges_may_be_stable": true, "transition_levels": [{"charges": "+1/-1", "above_valence_band_eV": 1.35, "below_conduction_band_eV": 1.55}], "formation_energy_with_fermi_level_at_valence_band_top_eV": {"+1": 1.25, "0": 2.68, "-1": 3.95}, "formation_energy_with_fermi_level_in_mid_gap_eV": 2.5, "growth_for_these_energies": {"favours_the_defect": "most", "chemical_potentials_from_elements_at_0_K_eV": {"F": -4.24, "S": -0.67}, "in_equilibrium_with": ["elemental Cu", "solid CaF₂ from the Materials Project", "solid CaS from the Materials Project", "solid Cu₃S₂ (structure by analogy)"]}, "capture_of_a_carrier": {"charge_before": 1, "captures": "electron", "zero_phonon_line_eV": 1.47, "relaxation_energy_eV": 1.02, "mean_phonon_energy_meV": 17, "huang_rhys_factor": 58.1, "classical_barrier_to_nonradiative_capture_eV": 0.05, "emission_peak_if_radiative_eV": null, "emission_width_at_300_K_eV": null}}, "structure": {"origin_choice": 2, "cell": {"a": 3.784, "c": 8.382}, "sites": [["Ca", "2c", 0.25, 0.25, 0.3402], ["Cu", "2a", 0.75, 0.25, 0], ["S", "2c", 0.25, 0.25, 0.8247], ["F", "2b", 0.75, 0.25, 0.5]], "relaxed_in": "r²SCAN", "starting_structure": "a calculated one, made by putting other elements into a structure from the Materials Project or the Crystallography Open Database and relaxing it with the learned potential PET-OMat"}, "ground_state": {"method": "r²SCAN", "program": "our DFT code", "energy_above_hull_meV_per_atom": 3, "magnetic_order": "none"}, "notes_on_the_results": {"notes": ["Aligned by the mean electrostatic potential, HSE06's valence-band top lies 0.68 eV below r²SCAN's, and its conduction-band bottom 0.11 eV above r²SCAN's, whose gap is 2.11 eV with the supercell's settings. Unless it is said below, a deep level stays put while those edges move, so its depth changes by that edge's shift.", "The level (+1/−1) takes more than one electron at once, but there the charge 0 lies 0.08 eV higher, so near that a negative U isn't shown.", "At a charge of +1, it has 4 Ca at 2.39 to 3.14 Å, 3 F at 2.68 to 2.91 Å and 1 Cu at 2.81 Å, where S had 4 Cu at 2.40 Å and 4 Ca at 3.01 Å (of which 3 Cu are now 3.12 to 3.43 Å away), and lies 0.7 Å off the site. At a charge of −1, it has 5 Ca at 2.50 to 2.86 Å and 4 F at 2.53 to 2.56 Å, where S had 4 Cu at 2.40 Å and 4 Ca at 3.01 Å (of which 4 Cu are now 3.15 to 3.23 Å away), and lies 1.2 Å off the site.", "These energies put the crystal 3 meV per atom above its competing phases of other formulas, which is within the functional's error, so it is taken as level with them, which narrows the chemical potentials' range or fixes them.", "At a charge of +1 the defect can capture an electron from the conduction-band bottom, which frees 1.47 eV. The atoms then move, by 7.1 amu^½ Å in mass-weighted distance, and give 1.02 eV to phonons, so the emission peaks at 0.45 eV. Of that relaxation, 0.21 eV is the correction for the cell's size, mostly for the ions' polarisation beyond it. The motion and its forces are only those within the cell. By the forces that set off that motion, the phonons' mean energy is 17 meV, and so the Huang–Rhys factor is 58. That makes the band 0.31 eV wide at half its height in the cold, and 0.55 eV at 300 K. The two states' parabolas cross 0.05 eV up, which is the classical barrier to capture without light. Any error in HSE06's gap passes into these energies. This capture is at the level (+1/0), 1.43 eV above the valence-band top and 1.47 eV below the conduction-band bottom. That isn't among the levels above, since the state at a charge of 0 misses being stable by 0.08 eV where it comes nearest. In that state, with one unpaired electron, it has 4 Ca at 2.55 to 2.61 Å and 4 F at 2.64 to 2.67 Å, where S had 4 Cu at 2.40 Å and 4 Ca at 3.01 Å (of which 4 Cu are now 3.13 to 3.17 Å away), and lies 1.0 Å off the site. Stiff modes rule the phonons' mean energy, so the Huang–Rhys factor is a lower bound. By these energies so much of what the capture frees goes to phonons that it would hardly give light, so its peak and width are only for information. In our tests in GaN, this method's emission peaks were 0.15 to 0.9 eV too low.", "Only the nearest neighbours are listed, so longer bonds may be left out. HSE06 often makes so wide a gap too narrow, by a few tenths of an eV or, in the widest, by over 2 eV, so levels may lie further from one edge or both than is given, and one just inside the true gap may be missed. The edges' error also passes into the formation energies of charged states, and of those with a shallow or localised carrier."], "on_the_method": {"known_error": "This sort of defect wasn't checked systematically, but donors' levels deeper than 0.1 eV were 0.4 eV from measured ones on average, and anion vacancies' 0.6 eV; formation energies were 0.5 eV off for Schottky and Frenkel pairs, nearly all in halides, and a like calculation of neutral oxygen vacancies was 0.8 eV off."}}, "run_times": {"this_property": ["Our DFT code, r²SCAN single point (8 atoms, 72 k-points): 7 s on 4 vCPUs (AMD EPYC).", "Our DFT code, HSE06 single point (8 atoms, 72 k-points): 14 s on 16 vCPUs (AMD EPYC).", "Our DFT code, r²SCAN single point with band energies (8 atoms, 144 k-points, bands at 4 k-points): 9 s on 4 vCPUs (AMD EPYC).", "Our DFT code, r²SCAN DFPT Γ-point phonons, permittivity and Born charges with their ground state (8 atoms, 128 k-points, further k-points of its own for the field's response): 27 s on 16 vCPUs (AMD EPYC).", "pydefect, finite-size charge corrections, 12 runs: 1 to 3 s each on 4 vCPUs (AMD EPYC), summing to 23 s.", "Its runs, timed or not, include those on the perfect crystal, and any on an element, but not those behind its hull of competing phases."]}}